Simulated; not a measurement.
{"material": "HfO2 with Ce on 6.25% of the cation sites, as a (111) film at +2% biaxial strain", "series": ["Fluorite oxides with 2 Ce on cation sites, in a cell of 32 formula units, as a (111) film at +2% strain: the host changes", "HfO2 with 2 X on cation sites, in a cell of 32 formula units, as a (111) film at +2% strain: the element X changes", "HfO2 with 2 Ce on cation sites, in a cell of 32 formula units, as a (111) film: the strain changes", "HfO2 with n Ce on cation sites, in a cell of 32 formula units, as a (111) film at +2% strain: the number n changes"], "method": "Plane-wave PAW DFT in our DFT code, with static nuclei, in a neutral periodic cell of 32 formula units, Hf30Ce2O64. Structures were searched with the learned potential PET-MAD, which also proposed the steps, and relaxed on r²SCAN+rVV10's forces at the k-point (¼, ¼, ¼). Values in r²SCAN, PBEsol and LDA are each relaxed again in that functional, on its own lattice, and HSE06's are single points on the r²SCAN+rVV10 structures. Energies, gaps and charges are taken on four k-points that include Γ, after a search for lower electronic states, which also tries spin in the main method, and in the others if the gap is narrow. A gap is between the last filled and the first empty level there, a defect's included. The smooth cutoff is centred at 570 eV, or 510 eV in HSE06. The film is a bulk cell with no surfaces, whose plane is held at this strain from the same composition's stress-free polar phase (positive is tensile). It can stretch and shear out of that plane. The polar phase's long axis is a, its polar and spacer layers alternate along b, and its polar axis is c. Space groups are those of the pure oxides. The starting state was tested for a plateau by relaxing its atoms further, towards 0.001 eV/Å, and then its cell if they moved, and any fall of over 0.5 meV per formula unit was kept. The reversed states and any minimum on a route weren't tested so. The cations are in one fixed quasi-random arrangement. Coordinations are Hoppe's effective ones, with their weighted bond lengths. The dopants' and vacancies' sites aren't searched again in the reversed state, so it can differ in energy. Uniform reversal is a climbing elastic band on which the rows of anions along c are held in step, as is the ions' net shift along a and b. The atoms are otherwise free. A barrier is its top over the starting state. That top wasn't tested for a second unstable direction, so a lower way may lie beside it. The polarisation is half the charge that a reversal moves along c, by Berry phases. Those phases, and the images' and the reversed state's energies, are at (¼, ¼, ¼). The steepest slope is the field along c at which the band's own path would run downhill throughout. Nothing is relaxed in a field, so it only estimates the intrinsic coercive field. Real films switch by nuclei and moving walls, at lower fields. The free path holds no atoms, and its barrier depends on the cell's size. It was searched with PET-MAD, on which its way between the saddles rests. The other methods have only the saddle that is highest in the main one.", "known_errors": ["The checks against measurements give mean differences, for r²SCAN+rVV10 unless another method is named. Our marks were set beforehand. A value's is in brackets, and changes between compositions or stresses have to be within 50% of their size, with 80% going the right way.", "The polarisation by the tetragonal route, against spontaneous ones inferred from Y-doped HfO2 films: 12% off on 3 values (mark 20%). This met our marks.", "That polarisation, against √3 times the remanent one of (111) HfO2 films with Ce, Y or Zr: 2.1 times as large on 5 values (mark 20%); the changes are 46% off; 2 of 2 go the right way. This missed our marks. A remanent value counts only the part of a film that is polar and switches.", "The steepest slope of a uniform reversal's energy against its polarisation, on the route where it's least, against the coercive fields along c of (111) HfO2 films with Ce, Y or Zr: 7.7 times as large on 5 values (mark 50%). This missed our marks. Films switch by nuclei and moving walls.", "Barriers have no measured values. Other dopants weren't checked, nor the effects of vacancies or strain.", "VASP's r²SCAN+rVV10 differs by 4% on 22 barriers (of 74 meV per formula unit on average).", "In undoped crystals, on 24 barriers (of 106 meV per formula unit on average), the differences from the RPA are 5% for r²SCAN+rVV10, 7% for r²SCAN, 5% for PBEsol, 9% for LDA and 12% for HSE06.", "The free path is searched twice, the second time harder, and the lower sound one is kept. ", "Our DFT code warns that the Berry phases' mesh is coarse, but 2×2×4 k-points changed 15 polarisations by 0.3% at most.", "Another quasi-random arrangement of the dopants changed 48 uniform barriers by 11% on average, and 37 meV per formula unit at most."], "doubts": ["Some of these results are doubtful; see the notes after them."], "starting_state": {"r²SCAN+rVV10": {"a_b_c_A": [5.298, 5.092, 5.108], "angles_deg": [91.4, 91.4, 91.3], "volume_per_cation_site_A3": 34.42, "by_element": {"Ce": {"coordination": 6.6, "bond_A": 2.271, "bader_charge_e": 2.42}, "Hf": {"coordination": 6.7, "bond_A": 2.144, "bader_charge_e": 2.73}, "O": {"coordination": 3.4, "bond_A": 2.149, "bader_charge_e": -1.36}}, "mean_anion_shifts_from_fluorite_A": {"tetragonal_along_a": 0.358, "polar_along_c": 0.261, "antipolar_along_c": 0.266}, "mean_stress_in_the_plane_GPa": 7.1}, "gap_eV": {"r²SCAN+rVV10": 2.3, "HSE06": 3.92}}, "uniform_reversal": {"by the tetragonal structure": {"motion": "The threefold oxygens go back through their fluorite sites, and the same layers end polar.", "barrier_meV_per_formula_unit": {"r²SCAN+rVV10": 54.6, "r²SCAN": 50.2, "PBEsol": 48.7, "LDA": 50.0, "HSE06": 52.0}, "polarisation_uC_per_cm2": {"r²SCAN+rVV10": 46.2, "r²SCAN": 43.7, "PBEsol": 46.6, "LDA": 49.1}, "steepest_slope_as_a_field_there_and_back_MV_per_cm": {"r²SCAN+rVV10": [13.5, 13.0], "r²SCAN": [12.5, 12.6], "PBEsol": [12.3, 12.2], "LDA": [12.5, 12.2]}, "reversed_state's_energy_meV_per_formula_unit": {"r²SCAN+rVV10": -2.4, "r²SCAN": -2.5, "PBEsol": -2.7, "LDA": -2.9}, "r²SCAN+rVV10": {"band": "It began as a straight one by the undistorted tetragonal structure, since a band by way of the relaxed tetragonal minimum was higher.", "polarisation_normal_to_the_film_uC_per_cm2": 26.3, "anions'_mean_travel_against_the_cations_A": 0.516, "effective_charge_of_an_anion_over_that_travel_e": -1.92, "images": {"charge_switched_uC_per_cm2": [0.0, 6.5, 12.6, 21.0, 32.6, 40.1, 44.6, 55.4, 64.9, 72.7, 79.7, 86.1, 92.4], "energy_meV_per_formula_unit": [0.0, 6.9, 22.9, 44.5, 54.5, 53.6, 52.3, 53.8, 51.0, 39.4, 21.4, 4.8, -2.4], "largest_force_left_eV_per_A": 0.06}}, "top": {"r²SCAN+rVV10": {"a_b_c_A": [5.26, 5.105, 5.103], "angles_deg": [91.3, 91.9, 91.6], "volume_per_cation_site_A3": 34.22, "by_element": {"Ce": {"coordination": 7.3, "bond_A": 2.293, "bader_charge_e": 2.42}, "Hf": {"coordination": 6.2, "bond_A": 2.123, "bader_charge_e": 2.73}, "O": {"coordination": 3.1, "bond_A": 2.132, "bader_charge_e": -1.36}}, "mean_anion_shifts_from_fluorite_A": {"tetragonal_along_a": 0.312, "polar_along_c": 0.075, "antipolar_along_c": 0.078}, "mean_stress_in_the_plane_GPa": 2.9}, "gap_eV": {"r²SCAN+rVV10": 2.5, "HSE06": 4.04}}}, "with the layers changing roles": {"motion": "The spacer layers turn polar as the polar ones turn into spacers. Halfway is the Pbcn structure, or the tetragonal one where the antipolar shift vanishes.", "barrier_meV_per_formula_unit": {"r²SCAN+rVV10": 59.6, "r²SCAN": 35.3, "PBEsol": 58.1, "LDA": 96.8, "HSE06": 27.8}, "HSE06_along_the_band": {"about": "The r²SCAN+rVV10 top is image 4, where the start is 0. HSE06 was run on each inner image whose r²SCAN+rVV10 energy over the start is positive and exceeds 80% of HSE06's at that top, and its highest counts as its top. Its own path wasn't relaxed.", "energy_by_image_meV_per_formula_unit": {"2": 17.9, "3": 27.8, "4": 22.8, "5": 15.6, "6": 8.7, "7": 15.5, "8": 22.8, "9": 27.8, "10": 17.9}}, "another_way": "In r²SCAN+rVV10 this band keeps an antipolar shift halfway, as the Pbcn structure does. A second band to the same state, begun by the tetragonal structure, has a barrier of 54.9 meV per formula unit. So this route's other values aren't for the lowest way to that state.", "polarisation_uC_per_cm2": {"r²SCAN+rVV10": 46.7, "r²SCAN": 44.2, "PBEsol": 47.0, "LDA": 49.6}, "steepest_slope_as_a_field_there_and_back_MV_per_cm": {"r²SCAN+rVV10": [13.7, 13.6], "r²SCAN": [9.8, 9.8], "PBEsol": [14.3, 14.2], "LDA": [17.6, 17.6]}, "reversed_state's_energy_meV_per_formula_unit": {"r²SCAN+rVV10": 0.0, "r²SCAN": 0.0, "PBEsol": 0.0, "LDA": 0.0}, "antipolar_shift_near_halfway_A": {"r²SCAN+rVV10": 0.34, "r²SCAN": 0.35, "PBEsol": 0.34, "LDA": 0.31}, "r²SCAN+rVV10": {"polarisation_normal_to_the_film_uC_per_cm2": 26.6, "anions'_mean_travel_against_the_cations_A": 0.521, "effective_charge_of_an_anion_over_that_travel_e": -1.93, "images": {"charge_switched_uC_per_cm2": [0.0, 7.3, 15.3, 24.5, 34.7, 40.3, 46.7, 53.2, 58.8, 68.9, 78.2, 86.1, 93.5], "energy_meV_per_formula_unit": [0.0, 9.4, 32.0, 52.5, 59.7, 58.4, 56.6, 58.3, 59.7, 52.5, 32.0, 9.5, 0.0], "largest_force_left_eV_per_A": 0.03}}, "top": {"r²SCAN+rVV10": {"a_b_c_A": [5.492, 5.045, 5.188], "angles_deg": [91.0, 88.4, 89.6], "volume_per_cation_site_A3": 35.92, "by_element": {"Ce": {"coordination": 6.1, "bond_A": 2.25, "bader_charge_e": 2.43}, "Hf": {"coordination": 5.8, "bond_A": 2.093, "bader_charge_e": 2.74}, "O": {"coordination": 2.9, "bond_A": 2.101, "bader_charge_e": -1.36}}, "mean_anion_shifts_from_fluorite_A": {"tetragonal_along_a": 0.474, "polar_along_c": 0.075, "antipolar_along_c": 0.309}, "mean_stress_in_the_plane_GPa": 2.5}, "gap_eV": {"r²SCAN+rVV10": 2.44, "HSE06": 4.1}}}, "across the cation planes": {"motion": "The threefold oxygens go on through a plane of cations, by the Pbcm structure. That moves charge the opposite way to the other two routes.", "barrier_meV_per_formula_unit": {"r²SCAN+rVV10": 176.7, "r²SCAN": 189.0, "PBEsol": 176.5, "LDA": 176.4, "HSE06": 206.0}, "polarisation_uC_per_cm2": {"r²SCAN+rVV10": 72.8, "r²SCAN": 74.6, "PBEsol": 72.6, "LDA": 71.9}, "steepest_slope_as_a_field_there_and_back_MV_per_cm": {"r²SCAN+rVV10": [17.3, 17.6], "r²SCAN": [18.0, 18.3], "PBEsol": [17.8, 18.2], "LDA": [18.9, 19.6]}, "reversed_state's_energy_meV_per_formula_unit": {"r²SCAN+rVV10": -6.1, "r²SCAN": -6.3, "PBEsol": -6.0, "LDA": -6.5}, "r²SCAN+rVV10": {"polarisation_normal_to_the_film_uC_per_cm2": 41.5, "anions'_mean_travel_against_the_cations_A": 0.762, "effective_charge_of_an_anion_over_that_travel_e": -2.05, "images": {"charge_switched_uC_per_cm2": [0.0, 7.9, 18.9, 33.9, 51.8, 71.5, 92.3, 110.9, 126.2, 137.5, 145.5], "energy_meV_per_formula_unit": [0.0, 10.2, 43.6, 99.0, 154.0, 176.1, 152.9, 96.9, 39.3, 3.9, -6.1], "largest_force_left_eV_per_A": 0.06}}, "top": {"r²SCAN+rVV10": {"a_b_c_A": [5.339, 5.028, 5.041], "angles_deg": [92.9, 91.7, 91.5], "volume_per_cation_site_A3": 33.76, "by_element": {"Ce": {"coordination": 6.4, "bond_A": 2.279, "bader_charge_e": 2.4}, "Hf": {"coordination": 6.1, "bond_A": 2.127, "bader_charge_e": 2.72}, "O": {"coordination": 3.0, "bond_A": 2.121, "bader_charge_e": -1.35}}, "mean_anion_shifts_from_fluorite_A": {"tetragonal_along_a": 0.361, "polar_along_c": 0.627, "antipolar_along_c": 0.626}, "mean_stress_in_the_plane_GPa": 7.7}, "gap_eV": {"r²SCAN+rVV10": 2.25, "HSE06": 3.79}}}}, "easiest_uniform_route": {"r²SCAN+rVV10": "by the tetragonal structure or with the layers changing roles (within 2 meV)", "r²SCAN": "with the layers changing roles", "note": "r²SCAN+rVV10 counts the second band with the layers changing roles. The other methods have only the first bands."}, "lowest_free_path_found": {"search": "PET-MAD relaxed 14 paths, towards 3 reversed states. The one that was kept, by its r²SCAN+rVV10 top, began as the route across the cation planes, taken by single rows of oxygen. It has 6 high summits in PET-MAD, of which r²SCAN+rVV10 refined 1. No path began from the second, lower band with the layers changing roles, which might have led to a lower one.", "r²SCAN+rVV10": {"barrier_eV_per_cell": 0.91, "barrier_over_the_lowest_uniform_one": 0.52, "rows_of_oxygen_at_the_top": {"under a fifth of the way": 0, "on their way": 4, "over four fifths of the way": 4}}, "top": {"r²SCAN+rVV10": {"a_b_c_A": [5.324, 5.04, 5.078], "angles_deg": [92.3, 91.4, 91.5], "volume_per_cation_site_A3": 34.01, "by_element": {"Ce": {"coordination": 6.6, "bond_A": 2.266, "bader_charge_e": 2.41}, "Hf": {"coordination": 6.7, "bond_A": 2.14, "bader_charge_e": 2.73}, "O": {"coordination": 3.4, "bond_A": 2.142, "bader_charge_e": -1.35}}, "mean_anion_shifts_from_fluorite_A": {"tetragonal_along_a": 0.315, "polar_along_c": 0.75, "antipolar_along_c": 0.745}, "mean_stress_in_the_plane_GPa": 5.0}, "gap_eV": {"r²SCAN+rVV10": 2.43, "HSE06": 3.99}}}, "changes": {"from": "HfO2 with Ce on 6.25% of the cation sites, as a (111) film at 0% biaxial strain", "the barrier to uniform reversal by the tetragonal structure, in meV per formula unit": {"r²SCAN+rVV10": -18.6, "r²SCAN": -22.4, "PBEsol": -17.8, "LDA": -14.6, "HSE06": -17.0, "methods_agree_on_the_sign": "yes"}, "the barrier to uniform reversal with the layers changing roles, in meV per formula unit": {"r²SCAN+rVV10": -26.4, "r²SCAN": -26.1, "PBEsol": -21.6, "HSE06": -23.6, "methods_agree_on_the_sign": "yes among these, but there is no value in LDA", "note": "The other case's record lists a doubt on this."}, "the barrier to uniform reversal across the cation planes, in meV per formula unit": {"r²SCAN+rVV10": 9.5, "r²SCAN": 9.3, "PBEsol": 7.9, "LDA": 11.0, "HSE06": 10.6, "methods_agree_on_the_sign": "yes"}, "the barrier on the lowest free path found, in meV per formula unit": {"r²SCAN+rVV10": -27.4, "methods_agree_on_the_sign": "yes among these, but there is no value in r²SCAN, PBEsol and LDA"}, "the polarisation that reverses by the tetragonal structure, in μC/cm²": {"r²SCAN+rVV10": -5.5, "r²SCAN": -5.9, "PBEsol": -5.2, "LDA": -4.9, "methods_agree_on_the_sign": "yes"}, "the polarisation that reverses across the cation planes, in μC/cm²": {"r²SCAN+rVV10": 3.6, "r²SCAN": 3.9, "PBEsol": 3.3, "LDA": 2.8, "methods_agree_on_the_sign": "yes"}}, "r²SCAN+rVV10_structure_at_the_top_by_the_tetragonal_structure": {"cell_A": [[10.519, -0.088, -0.144], [-0.195, 10.206, -0.144], [-0.195, -0.088, 10.205]], "fractional_positions": {"Ce": "0.9960 0.0018 0.0223; 0.2487 0.4914 0.2637", "Hf": "0.0012 0.0009 0.5225; 0.0049 0.2445 0.2798; 0.9960 0.2525 0.7745; 0.9936 0.5061 0.0256; 0.0018 0.5012 0.5209; 0.0041 0.7458 0.2756; 0.0007 0.7431 0.7719; 0.2488 0.9900 0.2665; 0.2404 0.9894 0.7624; 0.2561 0.2324 0.0035; 0.2573 0.2331 0.5127; 0.2412 0.4873 0.7645; 0.2573 0.7343 0.0063; 0.2559 0.7383 0.5159; 0.5065 0.0081 0.0036; 0.5117 0.0129 0.5064; 0.4928 0.2503 0.2559; 0.4974 0.2550 0.7580; 0.5060 0.5063 0.0045; 0.5112 0.5136 0.5058; 0.4941 0.7576 0.2589; 0.4955 0.7545 0.7599; 0.7361 0.0116 0.2552; 0.7388 0.0032 0.7565; 0.7558 0.2552 0.0074; 0.7611 0.2493 0.5059; 0.7348 0.5094 0.2576; 0.7380 0.5060 0.7552; 0.7550 0.7479 0.0059; 0.7615 0.7505 0.5025", "O": "0.1551 0.1307 0.1435; 0.1044 0.1126 0.3884; 0.1562 0.1160 0.6335; 0.1081 0.1226 0.8795; 0.0795 0.3814 0.1575; 0.1518 0.3638 0.4103; 0.0845 0.3828 0.6592; 0.1584 0.3703 0.9030; 0.1430 0.6308 0.1320; 0.1042 0.6199 0.3929; 0.1543 0.6205 0.6381; 0.0994 0.6141 0.8847; 0.0910 0.8846 0.1688; 0.1637 0.8710 0.4062; 0.0867 0.8771 0.6556; 0.1554 0.8662 0.8982; 0.4004 0.1065 0.1390; 0.3580 0.1253 0.3854; 0.4050 0.1173 0.6354; 0.3553 0.1091 0.8870; 0.3446 0.3487 0.1436; 0.4104 0.3734 0.3958; 0.3354 0.3560 0.6534; 0.4074 0.3618 0.8977; 0.4024 0.6175 0.1331; 0.3651 0.6322 0.3920; 0.4047 0.6161 0.6381; 0.3531 0.6109 0.8866; 0.3335 0.8513 0.1545; 0.4103 0.8802 0.3933; 0.3384 0.8579 0.6562; 0.4068 0.8593 0.9040; 0.6454 0.1437 0.1370; 0.6068 0.1393 0.3865; 0.6548 0.1393 0.6376; 0.6019 0.1371 0.8867; 0.5841 0.3939 0.1520; 0.6633 0.3925 0.4034; 0.5838 0.3945 0.6505; 0.6566 0.3896 0.8973; 0.6478 0.6417 0.1374; 0.6074 0.6396 0.3855; 0.6539 0.6411 0.6364; 0.6020 0.6359 0.8867; 0.5833 0.8960 0.1518; 0.6631 0.8911 0.3995; 0.5836 0.8942 0.6517; 0.6558 0.8892 0.8995; 0.8897 0.1451 0.1419; 0.8556 0.1126 0.3898; 0.9055 0.1317 0.6348; 0.8487 0.1229 0.8838; 0.8343 0.3951 0.1397; 0.9096 0.3572 0.4081; 0.8380 0.3746 0.6534; 0.9090 0.3602 0.9093; 0.8982 0.6421 0.1342; 0.8569 0.6139 0.3866; 0.9013 0.6278 0.6352; 0.8503 0.6121 0.8899; 0.8344 0.8841 0.1460; 0.9141 0.8556 0.4078; 0.8380 0.8811 0.6433; 0.8980 0.8537 0.8948"}}, "notes_on_the_results": {"doubts": ["r²SCAN+rVV10 found no saddle near the free path's top, which was only relaxed across PET-MAD's path, and wasn't relaxed in other functionals.", "The free path's top lies at 1.91 eV a cell in PET-MAD and 0.90 in r²SCAN+rVV10, where an atom has moved 0.85 Å from the path. So the search is a poor guide here, and it wasn't tested that this saddle still joins the two states."]}, "run_times": ["tighter r²SCAN+rVV10 relaxations of the phases in our DFT code, 7 runs (96 atoms): 58 to 201 s each on 8 vCPUs (AMD EPYC, AMD EPYC 9755, Intel Xeon).", "one route's r²SCAN+rVV10 relaxations and elastic bands in our DFT code, with starts and steps from PET-MAD, 5 runs (96 atoms): 937 to 2,369 s each on 8 vCPUs (AMD EPYC, Intel Xeon).", "a search for paths with PET-MAD, and its r²SCAN+rVV10 saddles in our DFT code, 2 runs (96 atoms): 1,240 to 2,595 s each on 16 vCPUs (AMD EPYC, Intel Xeon).", "r²SCAN+rVV10 single points in our DFT code, with a search for lower electronic states and Bader charges (96 atoms): 4,381 s on 8 vCPUs (Intel Xeon).", "the phases, bands and saddle relaxed again in r²SCAN, in our DFT code, with steps from PET-MAD (96 atoms): 2,165 s on 8 vCPUs (Intel Xeon).", "tighter r²SCAN relaxations of the phases in our DFT code (96 atoms): 401 s on 8 vCPUs (Intel Xeon).", "r²SCAN single points in our DFT code, with a search for lower electronic states (96 atoms): 1,009 s on 8 vCPUs (Intel Xeon).", "the phases, bands and saddle relaxed again in PBEsol, in our DFT code, with steps from PET-MAD (96 atoms): 4,117 s on 8 vCPUs (Intel Xeon).", "tighter PBEsol relaxations of the phases in our DFT code (96 atoms): 902 s on 8 vCPUs (Intel Xeon).", "PBEsol single points in our DFT code, with a search for lower electronic states (96 atoms): 1,876 s on 8 vCPUs (Intel Xeon).", "the phases, bands and saddle relaxed again in LDA, in our DFT code, with steps from PET-MAD (96 atoms): 3,194 s on 8 vCPUs (Intel Xeon).", "tighter LDA relaxations of the phases in our DFT code (96 atoms): 310 s on 8 vCPUs (Intel Xeon).", "LDA single points in our DFT code, with a search for lower electronic states (96 atoms): 1,800 s on 8 vCPUs (Intel Xeon).", "HSE06 single points in our DFT code, with a search for lower electronic states (96 atoms): 8,999 s on 16 vCPUs (Intel Xeon).", "r²SCAN+rVV10 single points in our DFT code, with a search for lower electronic states and Berry phases (96 atoms): 3,972 s on 8 vCPUs (Intel Xeon).", "r²SCAN single points in our DFT code, with a search for lower electronic states and Berry phases (96 atoms): 3,074 s on 8 vCPUs (Intel Xeon).", "PBEsol single points in our DFT code, with a search for lower electronic states and Berry phases (96 atoms): 5,622 s on 8 vCPUs (Intel Xeon).", "LDA single points in our DFT code, with a search for lower electronic states and Berry phases (96 atoms): 4,227 s on 8 vCPUs (Intel Xeon).", "r²SCAN+rVV10 single points in our DFT code, with a search for lower electronic states (96 atoms): 273 s on 8 vCPUs (Intel Xeon).", "HSE06 single points in our DFT code, with a search for lower electronic states (96 atoms): 126 s on one H100."]}